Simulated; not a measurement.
{"formula": "Mn5Si", "space_group": "C2/m", "property": "electric field gradients and quadrupole couplings", "method": {"name": "r²SCAN", "program": "dft", "known_error": "In our tests on 74 crystals, none a known magnet or with a U, 83 quadrupole couplings lay typically 10% from the measured ones, but small ones can be far off, and in four salts with nearly degenerate d orbitals Fe's Mössbauer splittings were mostly 1.6 to 3 times too large."}, "notes": ["The gradients are for atoms at rest. Vzz is the tensor's principal value of largest size. A coupling is the size of eQVzz/h, for the isotope's tabulated quadrupole moment Q (Stone, IAEA, INDC(NDS)-0833, 2021). A site's number counts its element's sites in the structure's order.", "The gradients are those of the magnetic state, whose order, uneven filling of the orbitals or slight distortion can give a site a gradient or an asymmetry that the structure's symmetry forbids. Where it makes a site's atoms differ, the largest is given. An NQR line leaves out the hyperfine field of that order, which would split it.", "The remaining notes are on the crystal's structure and ground state.", "r²SCAN can give a metal moments that are too large, or that the real one lacks, and can choose the wrong order.", "r²SCAN's large moments on Mn made several metals' volumes over 5% too large in our tests."], "caution": "Some of these results are doubtful; see the notes after them.", "values": {"sites": {"Mn1": {"Vzz_1e21_V_per_m2": 3.08, "asymmetry": 0.55, "Vzz_axis": "at 51° to its shortest bond (to Mn)", "isotope": "55Mn", "quadrupole_coupling_size_MHz": 24.6, "highest_NQR_line_MHz": 7.0}, "Mn2": {"Vzz_1e21_V_per_m2": -2.03, "asymmetry": 0.04, "Vzz_axis": "at 45° to its shortest bond (to Mn)", "isotope": "55Mn", "quadrupole_coupling_size_MHz": 16.2, "highest_NQR_line_MHz": 4.87}, "Mn3": {"Vzz_1e21_V_per_m2": 4.21, "asymmetry": 0.39, "Vzz_axis": "at 39° to its shortest bond (to Mn)", "isotope": "55Mn", "quadrupole_coupling_size_MHz": 33.6, "highest_NQR_line_MHz": 9.79}, "Si": {"Vzz_1e21_V_per_m2": 0.87, "asymmetry": 0.66}}}, "structure": {"cell": {"a": 8.065, "b": 3.712, "c": 5.218, "beta": 105.76}, "sites": [["Mn", "2a", 0, 0, 0], ["Mn", "4i", 0.3364, 0, 0.173], ["Mn", "4i", 0.3321, 0, 0.6642], ["Si", "2c", 0, 0, 0.5]], "relaxed_in": "r²SCAN", "starting_structure": "a calculated one from the Alexandria database"}, "ground_state": {"method": "r²SCAN", "program": "dft", "energy_above_hull_meV_per_atom": 59, "magnetic_order": "ferrimagnetic"}, "notes_on_the_results": {"notes": ["By Löwdin's projections, Mn1's d orbitals hold 5.82 electrons, and dxy + dx²−y² − (dxz + dyz)/2 − dz² is +0.08, with z along the axis of Vzz; Mn2's d orbitals hold 5.63 electrons, and dxy + dx²−y² − (dxz + dyz)/2 − dz² is −0.01, with z along the axis of Vzz; Mn3's d orbitals hold 5.89 electrons, and dxy + dx²−y² − (dxz + dyz)/2 − dz² is +0.17, with z along the axis of Vzz. These counts move charge from anions to cations, so they compare only between sites with like neighbours, and to about 0.03 electron. A positive imbalance makes Vzz more positive, but uneven p orbitals, which aren't counted, often outweigh it.", "At Si, a coarser mesh of k-points may change the gradient by up to a quarter, or by 0.04 × 10²¹ V/m² where it is small.", "The remaining notes are on the crystal's structure and ground state.", "The crystal's relaxation moved far from the starting structure.", "Another structure of this formula, one from Alexandria in space group Amm2, lies 14 meV per atom below the crystal."]}, "run_times": {"this_property": ["r²SCAN single point with electric field gradients, 2 runs (6 atoms, spin-polarised): 72 s (2,800 k-points) and 2.3 min (5,408 k-points) on 16 vCPUs (AMD EPYC).", "r²SCAN single point (6 atoms, 1,280 k-points, spin-polarised): 39 s on 16 vCPUs (AMD EPYC).", "Together these used 67 vCPU-minutes."]}}